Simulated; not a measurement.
{"formula": "K4CaPu3O12", "space_group": "Im-3m", "property": "refractive index and optical absorption", "method": {"name": "r²SCAN by independent particles, moved to HSE06's gap, without excitons, local fields, phonons or spin–orbit coupling", "program": "dft", "known_error": "In our test on PbTe, whose gap spin–orbit coupling nearly closes, this method falsely made it a solar cell of 28% efficiency."}, "notes": ["Spin–orbit coupling, which is left out, splits a partly filled f shell, and may change the gap and this spectrum markedly.", "The onsets share the error of HSE06's gap. We have no test on such magnets, and in our tests on four magnetic dioxides of actinides HSE06 missed the measured gap by 0.3 eV on average.", "Coordinates of k are in the reciprocal axes of the conventional cell.", "The remaining notes are on the crystal's structure and ground state.", "A partly filled 5f shell has several states in r²SCAN, and a calculation can end in one that is up to 0.1 eV per atom above the lowest, with another gap and another ranking of the magnetic orders.", "r²SCAN puts the filled 5f levels of plutonium too high and the empty ones too low, so the real gap may be much wider than r²SCAN's, as it was by 1.5 to 2 eV in our tests of three dioxides.", "The ground state's two gaps alone don't show whether spin–orbit coupling has inverted the bands.", "With spin–orbit coupling a gap in r²SCAN is usually too narrow, unless the bands are inverted, so it needn't be nearer the real one than the gap without.", "r²SCAN can choose the wrong magnetic order, or give one to a crystal that really has none."], "caution": "Some of these results are doubtful; see the notes after them.", "structure": {"cell": {"a": 8.507}, "sites": [["K", "8c", 0.25, 0.25, 0.25], ["Ca", "2a", 0, 0, 0], ["Pu", "6b", 0, 0.5, 0.5], ["O", "12d", 0.25, 0, 0.5], ["O", "12e", 0.2749, 0, 0]], "relaxed_in": "r²SCAN", "starting_structure": "a calculated one from the Alexandria database"}, "values": {"refractive_index_at_long_wavelengths": 2.25, "electronic_permittivity": 5.04, "refractive_index_at_589_nm": 2.7, "abbe_number": null, "onset_of_direct_absorption_at_1_per_μm_eV": 2.32, "onset_above_band_gap_eV": 0.22, "onset_of_direct_absorption_at_10_per_μm_eV": 2.34, "direct_absorption_at_589_nm_per_μm": 0, "efficiency_of_an_ideal_solar_cell_0.5_μm_thick_by_direct_absorption_percent": 13.8}, "ground_state": {"method": "r²SCAN", "program": "dft", "energy_above_hull_meV_per_atom": 0, "magnetic_order": "ferromagnetic"}, "notes_on_the_results": {"notes": ["Spin–orbit coupling takes much of r²SCAN's gap, so this spectrum, which lacks it, may be far from the real one.", "Every transition is moved up by 1.73 eV, which makes the least direct gap 2.32 eV, as in HSE06. The band gap in HSE06 is 2.10 eV, and without phonons nothing is absorbed between the two. The calculated cell is nearly 4 copies of a smaller one, whose bands it folds together, so the least direct gap here may be an indirect gap of that smaller cell.", "The transition across r²SCAN's least direct gap, at a point near k = (0.5, 0.5, 0.28) in this cell's folded zone, is weak: its Kane energy 2|p|²/m is 0.08 eV, as a mean over polarisations. The first transition at that point whose mean Kane energy is 1 eV or more lies 2.95 eV higher. But absorption is strong just above that gap, so the transition across the least direct gap doesn't describe the edge.", "Up to 9 eV, the mean ε₂, smoothed by 0.1 eV, has 6 peaks, of which the lowest in energy and the most prominent are 6.7 at 2.6 eV, 2.1 at 4.1 eV, 4.3 at 7.1 eV and 4.1 at 8.0 eV.", "The index rises by 0.2294 from 656 to 486 nm, for an Abbe number of 7.4, which doesn't count, since the crystal absorbs at or near those wavelengths.", "Sunlight (AM1.5G) offers 12.5 mA/cm² above the band gap of 2.10 eV, of which a film 500 nm thick on a mirror, with no reflection at its front, absorbs 8.4 by direct transitions. With only the radiative loss of a perfect absorber with that gap, a film's efficiency would be 13.8%. That is as uncertain as the absorption near the edge.", "The shift exceeds the gap that it corrects, so the strength of the absorption near the edge is uncertain. Where that absorption is strong, the index is uncertain too, even at long wavelengths. In a magnet one shift for all transitions is crude, and those within an ion's own shell, which colour many such crystals, are missing. With Pu, spin–orbit coupling could lower the edge by anything from almost nothing to about 1.2 eV, and no value from this spectrum is corrected for that. If p, d or f levels of Pu form a band edge, spin–orbit coupling mixes them, which can brighten a weak or forbidden transition, though not one that parity forbids. r²SCAN misplaces the f levels of Pu, so the transitions from or to them are unreliable.", "The remaining notes are on the crystal's structure and ground state.", "The ground state's moments on plutonium are the spins alone, without the orbital moments that spin–orbit coupling brings. The real moments on plutonium, and their order, may be quite different, or they may vanish."]}, "run_times": {"this_property": ["HSE06 single point with band energies, 2 runs (20 atoms, 3×3×3 k-mesh, bands at 4 k-points, spin-polarised): 2.7 to 2.8 min each on 16 vCPUs (Intel Xeon).", "PBEsol+U single point, 2 runs (20 atoms, 2×2×2 k-mesh, spin-polarised): 14 to 17 s each on 4 vCPUs (Intel Xeon).", "PBEsol+U search for the lowest filling of the orbitals (20 atoms, 2×2×2 k-mesh, spin-polarised, light settings): 3.3 min on 4 vCPUs (Intel Xeon).", "r²SCAN single point with independent-particle optics, 2 runs (20 atoms, 256 k-points, spin-polarised): 44 s (1 k-point for the optics, 68 empty bands) and 7.3 min (105 empty bands, k·p interpolation between the k-points) on 16 vCPUs (Intel Xeon).", "Together these used 3.9 vCPU-hours."]}}